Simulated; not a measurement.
{"formula": "CsLaFeZr6Cl18", "space_group": "P-31c", "property": "band gap under pressure", "method": {"name": "r²SCAN+rVV10, from cells of slightly less and more volume with the shape and atoms relaxed, at 0 K", "program": "dft", "known_error": "In our tests of r²SCAN on nine mostly stiff crystals without moments, the gap's dE/d ln V was on average 1.0 eV from the measured one and its dE/dP 7 meV per GPa, though a soft crystal's error per GPa can be many times that."}, "notes": ["The remaining notes are on the crystal's structure and ground state.", "The gap of a halide in r²SCAN+rVV10 is typically 25 to 35% too narrow, by our tests."], "caution": "Some of these results are doubtful; see the notes after them.", "values": {"gap_slope_with_pressure_meV_per_GPa": -8.4, "gap_slope_with_log_volume_eV": 0.18, "least_direct_gap_slope_with_log_volume_eV": 0.16, "hydrostatic_bulk_modulus_GPa": 21.4}, "structure": {"cell": {"a": 9.595, "c": 18.286}, "sites": [["Cs", "2c", "1/3", "2/3", 0.25], ["La", "2d", "2/3", "1/3", 0.25], ["Fe", "2b", 0, 0, 0], ["Zr", "12i", 0.0412, 0.2228, 0.5758], ["Cl", "12i", 0.0428, 0.2359, 0.3382], ["Cl", "12i", 0.0715, 0.4604, 0.6621], ["Cl", "12i", 0.1501, 0.4282, 0.0005]], "relaxed_in": "r²SCAN+rVV10", "starting_structure": "a measured one from the Crystallography Open Database"}, "ground_state": {"method": "r²SCAN+rVV10", "program": "dft", "energy_above_hull_meV_per_atom": 0, "band_gap_eV": 1.86, "magnetic_order": "none"}, "notes_on_the_results": {"notes": ["With 2% less and more volume (steps of 0.02 in ln V), and the shape and atoms relaxed, the pressure changes by +0.46 and −0.39 GPa, which is a bulk modulus of 21.4 GPa. Each 1% of volume changes a by 0.35% and c by 0.31%.", "The r²SCAN+rVV10 gap changes by −4 meV when squeezed and by +3 meV when stretched, so dE/d ln V is 0.18 eV and dE/dP is −8.4 meV per GPa.", "The least direct gap changes by −4 meV when squeezed and by +2 meV when stretched, so its dE/d ln V is 0.16 eV and its dE/dP is −7.5 meV per GPa.", "A slope of under 1 eV in the volume is within the method's error, so even its sign is unsure."]}, "run_times": {"this_property": ["r²SCAN+rVV10 relaxation in a fixed cell, 5 runs (54 atoms, 32 k-points): from 14 s (1 step) to 49 s (5 steps) on 16 vCPUs (AMD EPYC), summing to 2.5 min.", "r²SCAN+rVV10 single point with band energies, 3 runs (54 atoms, 12 k-points, bands at 12 k-points): 14 to 20 s each on 16 vCPUs (AMD EPYC), summing to 53 s.", "Together these used 53 vCPU-minutes."]}}